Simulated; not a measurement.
{"formula": "K2Rh2NpS6", "space_group": "C2/m", "property": "refractive index and optical absorption", "method": {"name": "r²SCAN by independent particles, moved to HSE06's gap, without excitons, local fields, phonons or spin–orbit coupling", "program": "dft", "known_error": "We have no test on magnets, and in our tests on 54 other crystals with direct gaps over 1.2 eV, it missed the refractive index measured below the gap by 3% on average."}, "notes": ["In a magnet one shift for all transitions is crude, and those within an ion's own shell, which colour many such crystals, are missing. With Np, spin–orbit coupling could lower the edge by anything from almost nothing to about 1.2 eV, and no value from this spectrum is corrected for that. If p, d or f levels of Np form a band edge, spin–orbit coupling mixes them, which can brighten a weak or forbidden transition, though not one that parity forbids, and can shrink the spread between polarisations. r²SCAN misplaces the f levels of Np, so the transitions from or to them are unreliable.", "Spin–orbit coupling, which is left out, splits a partly filled f shell, and may change the gap and this spectrum markedly.", "The onsets share the error of HSE06's gap. We have no test on such magnets, and in our tests on four magnetic dioxides of actinides HSE06 missed the measured gap by 0.3 eV on average.", "The remaining notes are on the crystal's structure and ground state.", "A partly filled 5f shell has several states in r²SCAN, and a calculation can end in one that is up to 0.1 eV per atom above the lowest, with another gap and another ranking of the magnetic orders.", "The ground state's moments on neptunium are the spins alone, without the orbital moments that spin–orbit coupling brings. The real moments on neptunium, and their order, may be quite different, or they may vanish.", "r²SCAN puts the filled 5f levels of neptunium too high and the empty ones too low, so the real gap may be much wider than r²SCAN's.", "With spin–orbit coupling a gap in r²SCAN is usually too narrow, so it needn't be nearer the real one than the gap without.", "r²SCAN can choose the wrong magnetic order, or give one to a crystal that really has none."], "structure": {"cell": {"a": 6.135, "b": 10.85, "c": 7.836, "beta": 104.03}, "sites": [["K", "4g", 0, 0.1583, 0], ["Rh", "4h", 0, 0.3338, 0.5], ["Np", "2c", 0, 0, 0.5], ["S", "4i", 0.3132, 0, 0.3134], ["S", "8j", 0.2387, 0.1841, 0.6834]], "relaxed_in": "r²SCAN", "starting_structure": "a calculated one from the Alexandria database"}, "values": {"refractive_index_at_long_wavelengths": 2.66, "electronic_permittivity": 7.1, "refractive_index_at_589_nm": 3.04, "refractive_index_at_589_nm_by_polarisation": {"perpendicular to the ab plane": 2.54, "along b": 3.26, "along a": 3.27}, "birefringence_at_long_wavelengths": 0.427, "birefringence_at_589_nm": 0.729, "abbe_number": null, "onset_of_direct_absorption_at_1_per_μm_eV": 2.28, "onset_above_band_gap_eV": 0.18, "onset_of_direct_absorption_at_10_per_μm_eV": 2.65, "direct_absorption_at_589_nm_per_μm": 0, "efficiency_of_an_ideal_solar_cell_0.5_μm_thick_by_direct_absorption_percent": 15.4}, "ground_state": {"method": "r²SCAN", "program": "dft", "energy_above_hull_meV_per_atom": 19, "magnetic_order": "antiferromagnetic"}, "notes_on_the_results": {"notes": ["Every transition is moved up by 1.02 eV, which makes the least direct gap 2.25 eV, as in HSE06. The band gap in HSE06 is 2.11 eV, and without phonons nothing is absorbed between the two.", "The transition across r²SCAN's least direct gap is weak: its Kane energy 2|p|²/m is 0.19 eV, as a mean over polarisations. That is summed over the 2 transitions within about 0.03 eV of the lowest. The first transition at that point whose mean Kane energy is 1 eV or more lies 1.97 eV higher.", "Some polarisation reaches 1 per μm at 2.26 eV, and at 2.65 eV all of them do, a spread of 0.39 eV. The first polarisation lies along a and the last nearly perpendicular to the ab plane, 87° apart.", "Up to 9 eV, the mean ε₂, smoothed by 0.1 eV, has peaks of 11 at 4.4 eV and 5.8 at 7.0 eV.", "The mean index rises by 0.3040 from 656 to 486 nm, for an Abbe number of 6.7, which doesn't count, since the crystal absorbs at or near those wavelengths.", "Sunlight (AM1.5G) offers 12.4 mA/cm² above the band gap of 2.11 eV, of which a film 500 nm thick on a mirror, with no reflection at its front, absorbs 9.3 by direct transitions. With only the radiative loss of a perfect absorber with that gap, a film's efficiency would be 15.4%."]}, "run_times": {"this_property": ["HSE06 single point with band energies (22 atoms, 20 k-points, bands at 9 k-points, spin-polarised): 18 min on 16 vCPUs (Intel Xeon).", "HSE06 single point with band energies (22 atoms, 20 k-points, bands at 9 k-points, spin-polarised): 5.6 min on 32 vCPUs (AMD EPYC).", "PBEsol+U single point, 2 runs (22 atoms, 6 k-points, spin-polarised): 30 to 55 s each on 4 vCPUs.", "PBEsol+U search for the lowest filling of the orbitals (22 atoms, 6 k-points, spin-polarised, light settings): 76 s on 4 vCPUs (AMD EPYC).", "r²SCAN single point with independent-particle optics, 2 runs (22 atoms, 80 k-points, spin-polarised): 2.4 min (1 k-point for the optics, 76 empty bands) and 20 min (138 empty bands, k·p interpolation between the k-points) on 16 vCPUs (AMD EPYC).", "Together these used 14 vCPU-hours."]}}